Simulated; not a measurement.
{"formula": "C8H12F6N3P", "space_group": "P-1", "property": "effective masses", "method": {"name": "r²SCAN+rVV10 without spin–orbit coupling or phonons, as the bare bands' conductivity masses, averaged over each edge's carriers at 300 K", "program": "The DFT code and BoltzTraP2 26.3.1"}, "notes": ["A carrier's mass is the harmonic mean over directions.", "The distance to the next band is the least at one k-point, among the states within 0.1 eV of the edge.", "A density-of-states mass gives the effective density of states at 300 K, and can lie under the conductivity mass where a band isn't parabolic.", "Values are capped at 50 mₑ. A heavier mass is only rough, and the interpolation's noise can make it far too light.", "Coordinates of k are in the reciprocal axes of the conventional cell.", "The remaining notes are on the crystal's structure and ground state.", "In a crystal of molecules, the gap in r²SCAN+rVV10 was typically 35 to 45% narrower than by G₀W₀ in our tests."], "structure": {"cell": {"a": 7.845, "b": 7.888, "c": 9.297, "alpha": 87.57, "beta": 86.11, "gamma": 76.19}, "sites": [["C", "2i", 0.0017, 0.2937, 0.1206], ["C", "2i", 0.1075, 0.7221, 0.7384], ["C", "2i", 0.1975, 0.2573, 0.1416], ["C", "2i", 0.2915, 0.6872, 0.768], ["C", "2i", 0.3004, 0.9995, 0.3026], ["C", "2i", 0.315, 0.9421, 0.0717], ["C", "2i", 0.3693, 0.7885, 0.1461], ["C", "2i", 0.4018, 0.7039, 0.4095], ["H", "2i", 0.0236, 0.7931, 0.9594], ["H", "2i", 0.0401, 0.573, 0.9218], ["H", "2i", 0.07, 0.8524, 0.6884], ["H", "2i", 0.0901, 0.6283, 0.6606], ["H", "2i", 0.2256, 0.3296, 0.2306], ["H", "2i", 0.2674, 0.2939, 0.0444], ["H", "2i", 0.2797, 0.068, 0.4025], ["H", "2i", 0.302, 0.9709, 0.9582], ["H", "2i", 0.3057, 0.624, 0.4213], ["H", "2i", 0.3988, 0.7772, 0.5064], ["H", "2i", 0.4148, 0.6562, 0.111], ["H", "2i", 0.4669, 0.3774, 0.6119], ["P", "2i", 0.1229, 0.2281, 0.6803], ["N", "2i", 0.2727, 0.0719, 0.1717], ["N", "2i", 0.3588, 0.8279, 0.2896], ["N", "2i", 0.4366, 0.6579, 0.7975], ["F", "2i", 0.0134, 0.1421, 0.575], ["F", "2i", 0.0512, 0.6231, 0.2775], ["F", "2i", 0.0742, 0.1045, 0.8127], ["F", "2i", 0.1735, 0.3492, 0.5469], ["F", "2i", 0.2342, 0.3127, 0.7857], ["F", "2i", 0.2987, 0.0774, 0.6388]], "relaxed_in": "r²SCAN+rVV10", "starting_structure": "a measured one from the Crystallography Open Database"}, "values": {"electron_mass_mₑ": 7.7, "electron_masses_by_direction_mₑ": {"at 24° from [01−1]": 4.0, "at 4° from [111]": 7.8, "at 20° from [10−1]": "over 50"}, "electron_density_of_states_mass_mₑ": 7.2, "effective_density_of_conduction_states_at_300_K_per_cm3": 4.9e+20, "conduction_bottom_at": "zone-boundary point k = (0, 0.5, 0.5)", "distance_to_the_next_conduction_band_eV": 0.06, "hole_mass_mₑ": "over 50", "hole_masses_by_direction_mₑ": {"at 3° from [10−1]": "over 50", "at 8° from the normal to the ac plane": "over 50", "at 12° from [101]": "over 50"}, "hole_density_of_states_mass_mₑ": 21, "effective_density_of_valence_states_at_300_K_per_cm3": 2.4e+21, "valence_top_at": "zone-boundary point k = (0.5, 0, 0.5)", "distance_to_the_next_valence_band_eV": 0.22}, "ground_state": {"method": "r²SCAN+rVV10", "program": "dft", "energy_above_hull_meV_per_atom": 169, "magnetic_order": "none"}, "notes_on_the_results": {"notes": ["Electrons, whose edge lies at the zone-boundary point k = (0, 0.5, 0.5): 4.02 mₑ at 24° from [01−1], 7.81 at 4° from [111] and 65 at 20° from [10−1], with a harmonic mean of 7.65. Their density-of-states mass, with all bands and valleys, is 7.21 mₑ. At the edge's own wavevector, the next band lies 0.24 eV higher. Among the states within 0.1 eV of the edge, that vertical distance falls to about 0.06 eV.", "Holes, whose edge lies at the zone-boundary point k = (0.5, 0, 0.5): 70 mₑ at 3° from [10−1], 300 at 8° from the normal to the ac plane and 530 at 12° from [101], with a harmonic mean of 150. Their density-of-states mass, with all bands and valleys, is 21.2 mₑ. At the edge's own wavevector, the next band lies 0.31 eV lower. Among the states within 0.1 eV of the edge, that vertical distance falls to about 0.22 eV.", "The remaining notes are on the crystal's structure and ground state.", "Its volume ends 7% smaller than in the measured structure from which it began. The calculation leaves out thermal and zero-point expansion."], "on_the_method": {"known_error": "We have no test on crystals of molecules or on bands as narrow as its electrons' and holes', whose masses depend strongly on the functional, and whose real carriers often hop as small polarons."}}, "run_times": {"this_property": ["r²SCAN+rVV10 single point with band energies, 5 runs (60 atoms, 3×3×3 k-mesh): from 6 s (bands at 1 k-point) to 79 s (bands at 320 k-points) on 16 vCPUs, summing to 4.1 min.", "BoltzTraP2, band interpolation and Boltzmann transport (60 atoms, 4 bands, 318 irreducible k-points): 2 s on 4 vCPUs (AMD EPYC).", "Together these used 66 vCPU-minutes."]}}